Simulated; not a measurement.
{"formula": "Mg2NiBr6", "space_group": "C2/m", "property": "effective masses", "method": {"name": "r²SCAN+U+rVV10 without spin–orbit coupling or phonons, as the bare bands' conductivity masses, averaged over each edge's carriers at 300 K", "program": "The DFT code and BoltzTraP2 26.3.1"}, "notes": ["A carrier's mass is the harmonic mean over directions.", "The distance to the next band is the least at one k-point, among the states within 0.1 eV of the edge.", "The moments are held in their order, which a real crystal may have lost at 300 K. Another order, even of nearly the same energy, can halve or double a heavy mass.", "Values are capped at 50 mₑ. A heavier mass is only rough, and the interpolation's noise can make it far too light.", "These masses can depend strongly on the U, and with the same U two codes differed by a quarter in one of our tests. Real carriers in such a crystal may hop as small polarons, which are left out.", "The remaining notes are on the crystal's structure and ground state.", "In our tests on five chlorides and bromides, the gap in r²SCAN with a U was up to 1.5 eV too narrow.", "r²SCAN+U+rVV10 can choose the wrong magnetic order, or give one to a crystal that really has none."], "caution": "Some of these results are doubtful; see the notes after them.", "structure": {"cell": {"a": 14.078, "b": 3.767, "c": 9.034, "beta": 106.07}, "sites": [["Mg", "4i", 0.3342, 0, 0.6692], ["Ni", "2a", 0, 0, 0], ["Br", "4i", 0.0287, 0, 0.2937], ["Br", "4i", 0.3033, 0, 0.3639], ["Br", "4i", 0.3706, 0, 0.9735]], "relaxed_in": "r²SCAN+U+rVV10 (U = 2.4 eV on Ni)", "starting_structure": "a calculated one from the Alexandria database"}, "values": {"electron_mass_mₑ": 5.4, "electron_masses_by_direction_mₑ": {"along b": 1.9, "at 7° from [101]": 38, "at 18° from [10−1]": "over 50"}, "electron_mass_within_layers_mₑ": 3.7, "electron_density_of_states_mass_mₑ": 10, "effective_density_of_conduction_states_at_300_K_per_cm3": 8.1e+20, "distance_to_the_next_conduction_band_of_its_spin_eV": 0.01, "hole_mass_mₑ": 1.6, "hole_masses_by_direction_mₑ": {"along b": 0.57, "at 26° from [101]": 14, "along [10−1]": "over 50"}, "hole_mass_within_layers_mₑ": 1.1, "hole_density_of_states_mass_mₑ": 3.4, "effective_density_of_valence_states_at_300_K_per_cm3": 1.6e+20, "distance_to_the_next_valence_band_of_its_spin_eV": 0.07}, "ground_state": {"method": "r²SCAN+U+rVV10", "program": "dft", "energy_above_hull_meV_per_atom": 7, "magnetic_order": "antiferromagnetic"}, "notes_on_the_results": {"notes": ["Electrons: 1.92 mₑ along b, 38.0 at 7° from [101] and 100 at 18° from [10−1], with a harmonic mean of 5.38. Within the layers the mass runs from 1.92 mₑ along b to 40.6 at 26° from [101], with a harmonic mean of 3.66. Their density-of-states mass, with all bands and valleys, is 10.1 mₑ. At the edge's own wavevector, the next band of its spin lies 0.14 eV higher. Among the states within 0.1 eV of the edge, that vertical distance falls to about 0.01 eV.", "Holes: 0.57 mₑ along b, 14.0 at 26° from [101] and 150 along [10−1], with a harmonic mean of 1.63. Within the layers the mass runs from 0.57 mₑ along b to 14.0 at 26° from [101], with a harmonic mean of 1.09. Their density-of-states mass, with all bands and valleys, is 3.37 mₑ. At the edge's own wavevector, the next band of its spin lies 0.18 eV lower. Among the states within 0.1 eV of the edge, that vertical distance falls to about 0.07 eV.", "The magnetic cell is twice as large as the crystal's primitive cell. That folds the bands, so the next band can be the same one, brought from another wavevector."], "on_the_method": {"known_error": "We have no test on magnets or on bands as narrow as its electrons', whose masses depend strongly on the functional and the U, and whose real carriers often hop as small polarons."}}, "run_times": {"this_property": ["r²SCAN+U+rVV10 single point with band energies, 6 runs (18 atoms, 96 k-points, spin-polarised): from 16 s (bands at 1 k-point) to 1.9 min (bands at 320 k-points) on 16 vCPUs, summing to 5.5 min.", "BoltzTraP2, band interpolation and Boltzmann transport (18 atoms, 18 bands, 518 irreducible k-points): 7 s on 4 vCPUs (AMD EPYC).", "Together these used 88 vCPU-minutes."]}}